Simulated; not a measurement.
{"material": "Cu(111) on ZrO₂(101) (tetragonal zirconia structure)", "family": "metal films on oxides and halides", "design": {"metal": "Cu(111)", "substrate": "t-ZrO2(101)"}, "interface": "Cu(111) on ZrO₂(101) (tetragonal zirconia structure)", "metal_structure": "fcc", "model": "A clean film on a clean face, at 0 K. It is strained to a common cell with at least six of its atoms to a layer, and never to a smaller one or a multiple of that, even where the two lattices match, so it usually meets the face at many different sites. The work of adhesion is the work to part them, or twice the metal's surface energy if that is less. The contact angle follows from it by the Young–Dupré equation.", "method": "r²SCAN+rVV10 with PAW at 450 eV, in the DFT code. The learned potential PET-MAD searched for the face's reconstruction and the film's placing, and DFT relaxed the lowest that it found, with the ceramic's lower half held and the film's outer layers rigid. There is no dipole correction. Each material's crystal and surface energy, and an insulator's band edges, were calculated once beforehand, and aren't among this design's timed runs.", "check_against_measurements": {"summary": "The work of adhesion was compared with published wetting, mostly read at second hand (Harding 1970, Ogino 1973, Li 1992, Gladkikh 2015, and others). Nearly all is of liquid drops, whose works were divided by 0.78, the median ratio of the liquids' measured tensions to the calculated surface energies. On 46 pairs, changes were 0.73 J/m² off, against 0.84 for predicting none, but changes of substrate alone were no better than predicting none, and Fe, Co and Ni on silica came out about 1 J/m² too low. So the least change is supported only for a change of metal. A single contact angle, fitted to all pairs, does better, at 0.60. Pairs that reacted in the laboratory were left out, though some are allowed here, such as Ti on MgO. The angle was not scored, and the height and the barrier are unchecked. Three pairs that were found later, on Y₂O₃ and BaTiO₃, were missed by 0.4 to 0.6 J/m², and leave those figures nearly as they are. Only 16 of the listed crystals were compared, so the rest are unchecked, as are films of Sb, Bi and compounds.", "properties": {"work of adhesion": {"bar": "missed, with an error in a change of 0.73 J/m² where at most 0.45 was allowed, and 73% of signs right where 80% were needed", "least_change_taken_as_resolved": "0.8 J/m²"}}, "failed": {"a work of adhesion's change between two substrates": "an error in a change of 0.68 J/m², against a bar of 0.45 and 0.60 for predicting no change"}}, "known_limit": "The work to part is the strained film's, while the metal's surface energy is the unstrained one. The contact angle, the cap on the work of adhesion and any interface energy therefore mix the two, and may be biased where the strain changes the film's area by over 5%, as it does in this cell. The size of that bias wasn't calculated.", "work_of_adhesion_J_per_m2": 0.93, "work_to_part_J_per_m2": 0.93, "work_to_part_before_sides_relax_J_per_m2": 1.17, "work_to_part_by_PET_MAD_J_per_m2": 0.61, "contact_angle_degrees": 120, "metal_surface_energy_J_per_m2": 1.85, "ceramic_surface_energy_mean_of_both_faces_J_per_m2": 1.48, "first_layer_above_highest_ceramic_atom_angstrom": 1.9, "first_layer_to_nearest_ceramic_atom": {"Cu–O": {"least_angstrom": 2.03, "mean_angstrom": 2.5}, "Cu–Zr": {"least_angstrom": 3.02, "mean_angstrom": 3.2}}, "area_angstrom2": 45.4, "film_principal_strains": [-0.0337, -0.0486], "angle_as_laid_between_film_shortest_in_plane_bond_and_face_shortest_repeat_degrees": 0.0, "k_mesh": [4, 4, 1], "electron_barrier_with_HSE06_edges_eV": 1.75, "ceramic_HSE06_gap_on_its_mesh_eV": 5.71, "barrier_range_over_the_middle_atoms_eV": 0.29, "barrier_definition": "The bulk's HSE06 conduction edge, lined up on the electrostatic potential at the slab's middle atoms, less the slab's r²SCAN+rVV10 Fermi level. The range is the span of those atoms' line-ups. That span is between single sites of a thin, relaxed slab, and isn't the mean's error. In 101 test designs the innermost atoms alone moved the mean by at most about 0.25 eV.", "bulk_HSE06_and_r2SCAN_edges_seconds_on_16_CPUs": 43, "structure_relaxed_by_PET_MAD": {"cell_angstrom": [[0.0, -7.187, 0.0], [6.321, -3.593, 0.0], [0.0, 0.0, 26.982]], "elements": ["O", "O", "O", "O", "Zr", "Zr", "Zr", "Zr", "O", "O", "O", "O", "O", "O", "O", "O", "Zr", "Zr", "Zr", "Zr", "O", "O", "O", "O", "O", "O", "O", "O", "Zr", "Zr", "Zr", "Zr", "O", "O", "O", "O", "Cu", "Cu", "Cu", "Cu", "Cu", "Cu", "Cu", "Cu", "Cu", "Cu", "Cu", "Cu", "Cu", "Cu", "Cu", "Cu", "Cu", "Cu", "Cu", "Cu", "Cu", "Cu", "Cu", "Cu", "Cu", "Cu", "Cu", "Cu", "Cu", "Cu", "Cu", "Cu", "Cu", "Cu", "Cu", "Cu"], "positions_angstrom": [[5.3, -5.202, 5.5], [5.3, -8.796, 5.5], [1.806, -7.143, 5.751], [1.806, -3.549, 5.751], [0.832, -5.314, 6.36], [0.832, -1.721, 6.36], [4.074, -7.261, 6.455], [4.074, -3.668, 6.455], [3.239, -5.397, 7.049], [3.239, -8.99, 7.049], [5.955, -7.078, 7.276], [5.955, -3.484, 7.276], [1.065, -5.293, 8.438], [1.065, -1.7, 8.438], [3.822, -7.187, 8.737], [3.822, -3.594, 8.737], [2.968, -5.39, 9.327], [2.968, -1.797, 9.327], [6.129, -7.187, 9.327], [6.129, -3.594, 9.327], [5.278, -5.391, 9.99], [5.279, -8.967, 9.996], [1.692, -7.086, 10.217], [1.69, -3.522, 10.216], [3.157, -5.267, 11.433], [3.132, -8.932, 11.392], [5.895, -7.178, 11.742], [5.804, -3.588, 11.721], [5.038, -5.42, 12.32], [4.994, -8.991, 12.315], [1.884, -7.159, 12.255], [1.868, -3.573, 12.265], [0.983, -5.394, 12.888], [0.98, -1.746, 12.844], [3.744, -7.137, 13.135], [3.669, -3.396, 13.289], [5.261, -8.498, 15.33], [3.177, -7.3, 15.064], [7.327, -9.65, 14.962], [5.261, -6.1, 15.292], [3.138, -4.918, 15.31], [7.328, -7.295, 15.359], [5.266, -10.906, 15.197], [3.156, -9.728, 15.171], [7.337, -12.118, 14.941], [5.985, -9.704, 17.322], [3.836, -8.492, 17.307], [8.069, -10.887, 17.05], [5.962, -7.297, 17.4], [3.851, -6.113, 17.341], [8.074, -8.512, 17.348], [5.985, -12.084, 17.31], [3.869, -10.886, 17.344], [8.086, -13.263, 17.303], [6.694, -10.894, 19.426], [4.587, -9.696, 19.426], [2.48, -8.498, 19.426], [6.694, -8.498, 19.426], [4.587, -7.3, 19.426], [2.48, -6.102, 19.426], [6.694, -6.102, 19.426], [4.587, -4.904, 19.426], [2.48, -3.707, 19.426], [5.29, -8.498, 21.482], [3.183, -7.3, 21.482], [7.397, -9.696, 21.482], [5.29, -6.102, 21.482], [3.183, -4.904, 21.482], [7.397, -7.3, 21.482], [5.29, -10.894, 21.482], [3.183, -9.696, 21.482], [7.397, -12.092, 21.482]]}, "structure_relaxed_by_DFT": {"cell_angstrom": [[0.0, -7.187, 0.0], [6.321, -3.593, 0.0], [0.0, 0.0, 26.982]], "elements": ["O", "O", "O", "O", "Zr", "Zr", "Zr", "Zr", "O", "O", "O", "O", "O", "O", "O", "O", "Zr", "Zr", "Zr", "Zr", "O", "O", "O", "O", "O", "O", "O", "O", "Zr", "Zr", "Zr", "Zr", "O", "O", "O", "O", "Cu", "Cu", "Cu", "Cu", "Cu", "Cu", "Cu", "Cu", "Cu", "Cu", "Cu", "Cu", "Cu", "Cu", "Cu", "Cu", "Cu", "Cu", "Cu", "Cu", "Cu", "Cu", "Cu", "Cu", "Cu", "Cu", "Cu", "Cu", "Cu", "Cu", "Cu", "Cu", "Cu", "Cu", "Cu", "Cu"], "positions_angstrom": [[5.3, -5.202, 5.5], [5.3, -8.796, 5.5], [1.806, -7.143, 5.751], [1.806, -3.549, 5.751], [0.832, -5.314, 6.36], [0.832, -1.721, 6.36], [4.074, -7.261, 6.455], [4.074, -3.668, 6.455], [3.239, -5.397, 7.049], [3.239, -8.99, 7.049], [5.955, -7.078, 7.276], [5.955, -3.484, 7.276], [1.065, -5.293, 8.438], [1.065, -1.7, 8.438], [3.822, -7.187, 8.737], [3.822, -3.594, 8.737], [2.968, -5.39, 9.327], [2.968, -1.797, 9.327], [6.129, -7.187, 9.327], [6.129, -3.594, 9.327], [5.263, -5.388, 9.92], [5.27, -8.969, 9.943], [1.696, -7.092, 10.207], [1.696, -3.536, 10.2], [3.176, -5.277, 11.429], [3.144, -8.938, 11.372], [5.87, -7.171, 11.692], [5.782, -3.597, 11.685], [5.048, -5.426, 12.338], [5.002, -8.994, 12.317], [1.89, -7.156, 12.25], [1.877, -3.573, 12.25], [0.972, -5.389, 12.818], [0.979, -1.751, 12.803], [3.742, -7.163, 13.135], [3.668, -3.373, 13.275], [5.252, -8.508, 15.305], [3.149, -7.308, 15.072], [7.32, -9.674, 14.994], [5.246, -6.108, 15.277], [3.122, -4.925, 15.308], [7.32, -7.31, 15.318], [5.255, -10.913, 15.186], [3.138, -9.734, 15.155], [7.322, -12.124, 14.937], [5.972, -9.705, 17.303], [3.834, -8.497, 17.278], [8.061, -10.891, 17.108], [5.952, -7.299, 17.367], [3.845, -6.114, 17.324], [8.059, -8.509, 17.326], [5.976, -12.088, 17.295], [3.861, -10.888, 17.326], [8.073, -13.272, 17.27], [6.684, -10.886, 19.402], [4.577, -9.688, 19.402], [2.47, -8.49, 19.402], [6.684, -8.49, 19.402], [4.577, -7.293, 19.402], [2.47, -6.095, 19.402], [6.684, -6.095, 19.402], [4.577, -4.897, 19.402], [2.47, -3.699, 19.402], [5.279, -8.49, 21.458], [3.172, -7.293, 21.458], [7.386, -9.688, 21.458], [5.279, -6.095, 21.458], [3.172, -4.897, 21.458], [7.386, -7.293, 21.458], [5.279, -10.886, 21.458], [3.172, -9.688, 21.458], [7.386, -12.084, 21.458]]}, "run_times": ["search of a film's placings with PET-MAD (72 atoms): 55 s on 16 vCPUs (Intel Xeon).", "r²SCAN+rVV10 relaxation of a slab, 5 runs (36 to 72 atoms): 34 to 235 s each on 16 vCPUs (AMD EPYC, Intel Xeon).", "r²SCAN+rVV10 levels of a slab (72 atoms): 54 s on 16 vCPUs (AMD EPYC)."]}